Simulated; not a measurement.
{"formula": "La21Mn8Sn7C12", "space_group": "Fm-3m", "property": "magnetic ground state among collinear orders", "method": {"name": "r²SCAN", "program": "dft", "known_error": "On metals of V to Ni other than oxides and halides in our tests, it told rightly whether a magnet has a net moment or is an antiferromagnet in 82 of 96, made strong magnets' net moments 14% too large on average, and gave moments to 13 of 22 that have no magnetic order. Its competing phases and elements may have used any of our builds. Put on one zero, their energies agreed within 0.13 meV per atom in nine of ten, but about one magnetic run in fifty ended in another state."}, "notes": ["The moments are spins alone, and a site's is that within a sphere whose radius is about 0.4 of its atom's shortest bond.", "The values with spin–orbit coupling rest on a further run, with no atom moved and the spins started along c. All the others leave it out.", "Plain r²SCAN's moments in the antiferromagnetic metals that we tested were about right where the measured ones are large, but 1 to 2 μB too high where those are about 2 μB or less. Plain r²SCAN also gives moments, small or large, to many metals that have no magnetic order."], "caution": "Some of these results are doubtful; see the notes after them.", "values": {"magnetic_order": "antiferromagnetic", "kind_of_order_is_decided_in_this_method": false, "net_moment_μB_per_formula_unit": 0.0, "site_moments_μB": {"Mn": [2.17, -2.17], "C": [0.14, -0.14]}, "with_spin_orbit": {"sizes_of_spin_moments_μB": {"Mn": 2.18}}, "without_it_on_the_same_k_points": {"sizes_of_spin_moments_μB": {"Mn": 2.18}}, "list_of_orders": [{"order": "parallel spins", "energy_meV_per_magnetic_atom": 0}, {"order": "spins opposed in none of the Mn–Mn pairs at 2.63 Å and 1/3 at 6.44 Å", "energy_meV_per_magnetic_atom": 0.3}, {"order": "spins opposed in none of the Mn–Mn pairs at 2.63 Å and 2/3 at 6.44 Å", "energy_meV_per_magnetic_atom": 3.3}, {"order": "the ground state's order (spins opposed in none of the Mn–Mn pairs at 2.63 Å and all at 6.44 Å)", "energy_meV_per_magnetic_atom": 10.9}]}, "structure": {"cell": {"a": 16.646}, "sites": [["La", "4a", 0, 0, 0], ["La", "32f", 0.1336, 0.1336, 0.1336], ["La", "48i", 0.5, 0.1678, 0.1678], ["Mn", "32f", 0.308, 0.308, 0.308], ["Sn", "4b", 0.5, 0.5, 0.5], ["Sn", "24e", 0.2092, 0, 0], ["C", "48g", 0.1109, 0.25, 0.25]], "relaxed_in": "r²SCAN", "starting_structure": "a measured one from the Crystallography Open Database"}, "ground_state": {"method": "r²SCAN", "program": "dft", "energy_above_hull_meV_per_atom": 0}, "notes_on_the_results": {"notes": ["By their coarse meshes of k-points, the list's energies can be several meV off.", "The magnetic order is undecided, since the lowest states are too close to rank with confidence. One of them has a net moment of 4.3 μB per formula unit, and the values are for another. Spins are parallel out to 2.73 Å, and opposed in all of the Mn–Mn pairs at 6.39 Å and in all at 6.95 Å. The spins form (111) layers 1.5 to 3.7 Å apart, two up and two down.", "This is the lowest state found from 26 collinear starts. The list's distances and energies, per Mn, are from rougher runs with fewer k-points, on the structure relaxed from parallel spins. With the two compared states relaxed and with the full k-points, this state lies 13.5 meV per Mn below parallel spins. The list leaves out further states, from +16.4 up.", "This order ends lower than in the list, after a relaxation that shifts atoms by up to 0.06 Å."]}}